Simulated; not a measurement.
{"formula": "CoPaTe2", "space_group": "P1", "property": "spin–orbit splittings at the band edges", "method": {"name": "r²SCAN with spin–orbit coupling", "program": "dft", "known_error": "In our tests on 11 semiconductors with no atom heavier than tellurium, r²SCAN's split-off energies were typically 5% under the measured ones (in Carrier and Wei, arXiv:cond-mat/0403409), while its gaps are usually too narrow, and its spin splittings have had only one test against measurement (Sakano et al., arXiv:1205.3005)."}, "notes": ["The bands, and so the gap, were made self-consistent with spin–orbit coupling, with no atom moved.", "Coordinates of k are in the reciprocal axes of the conventional cell.", "The remaining notes are on the crystal's structure and ground state.", "Few compounds of Pa have been made, so a missing competing phase is likelier than usual.", "The ground state's two gaps alone don't show whether spin–orbit coupling has inverted the bands.", "Without spin–orbit coupling, a narrow gap in r²SCAN+rVV10 of a compound of Sb, Te, Hg or Tl can be too wide as well as too narrow.", "With spin–orbit coupling a gap in r²SCAN+rVV10 is usually too narrow, unless the bands are inverted, so it needn't be nearer the real one than the gap without.", "r²SCAN puts the magnetic metals Cr, Fe and Co too low in energy beside many of their compounds, so this crystal's energy above the hull may be too high."], "caution": "Some of these results are doubtful; see the notes after them.", "structure": {"cell": {"a": 4.043, "b": 4.133, "c": 6.566, "alpha": 73.64, "beta": 83.33, "gamma": 87.28}, "sites": [["Co", "1a", 0, 0, 0], ["Pa", "1a", 0.667, 0.3018, 0.1308], ["Te", "1a", 0.1388, 0.6406, 0.3649], ["Te", "1a", 0.5563, 0.9589, 0.7602]], "relaxed_in": "r²SCAN+rVV10", "starting_structure": "a calculated one from the Alexandria database"}, "values": {"r²SCAN_gap_without_the_coupling_eV": 0.54, "r²SCAN_gap_with_the_coupling_eV": 0.35, "valence_top_at": "near k = (0.11, 0.05, 0.03)", "conduction_bottom_at": "near k = (−0.2, 0.49, 0.09)", "valence_spin_splitting_meV": 220, "valence_spin_splitting_coefficient_α_eV_Å": 0.98, "conduction_spin_splitting_meV": 100}, "ground_state": {"method": "r²SCAN+rVV10", "program": "dft", "energy_above_hull_meV_per_atom": 101, "magnetic_order": "none"}, "notes_on_the_results": {"notes": ["In so narrow a gap the coupling may have inverted the bands, which this calculation doesn't check.", "r²SCAN's gap with the coupling, 0.35 eV, is well under HSE06's with spin–orbit coupling, 0.74, which can make the spin splittings many times too large.", "Without the coupling, neither edge is a threefold level that lies clear of the other bands, so no split-off energy is given.", "Spins at the valence edge: the band's two branches lie 221 meV apart. The edge lies 0.192 Å⁻¹ from Γ, where time reversal makes them meet, and 87 meV higher than the band there. Near Γ they part by 2αk, with a linear coefficient α of 0.98 eV Å roughly along [3 1 −2], 0.20 roughly along [3 −1 2], and next to nothing at right angles to both. The edge's offset is partly in a direction with less splitting, and parts the levels only as 0.129 Å⁻¹ would at the largest α. The spins keep mostly to one axis, roughly along [3 1 1]. Their component along it makes up 97% of their squared length, with each direction of k weighted by its splitting squared. Rashba's pattern makes up 56% of the spins' squared length, with the same weights.", "Spins at the conduction edge: the band's two branches lie 102 meV apart, with their spins roughly along [1 −1 3]. The edge is a valley away from the k-points at which time reversal makes them meet, so it has no linear coefficient. Of such points the band comes nearest to the edge at the zone-boundary point k = (0, 0, 0.5), 144 meV higher, near which its branches part by 2αk, with α of 0.70 eV Å along [1 1 0], 0.31 roughly along [1 −1 0], and next to nothing at right angles to both."]}, "run_times": {"this_property": ["r²SCAN single point, 2 runs (4 atoms): 7 s (90 k-points) and 44 s (378 k-points) on 4 vCPUs (Intel Xeon).", "r²SCAN single point with band energies (4 atoms, 224 k-points, bands at 590 k-points): 20 s on 16 vCPUs (Intel Xeon).", "r²SCAN single point with band energies, 2 runs (4 atoms, 224 k-points): 17 s (bands at 45 k-points) and 29 s (bands at 69 k-points) on 4 vCPUs (Intel Xeon).", "r²SCAN+SOC single point with band energies (4 atoms, 150 k-points, with a search for the band edges over many further k-points): 17 s on 16 vCPUs (Intel Xeon).", "Together these used 16 vCPU-minutes."]}}